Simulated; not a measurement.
{"formula": "Fr2PdF4", "space_group": "P4/mmm", "property": "spin–orbit splittings at the band edges", "method": {"name": "r²SCAN with spin–orbit coupling", "program": "dft", "known_error": "In our tests on 11 semiconductors with no atom heavier than tellurium, r²SCAN's split-off energies were typically 5% under the measured ones (in Carrier and Wei, arXiv:cond-mat/0403409), while its gaps are usually too narrow, and its spin splittings have had only one test against measurement (Sakano et al., arXiv:1205.3005)."}, "notes": ["The bands, and so the gap, were made self-consistent with spin–orbit coupling, with no atom moved.", "The crystal has an inversion, which with time reversal keeps every level twofold, so no band's spins are split.", "The remaining notes are on the crystal's structure and ground state.", "Nearly all the compounds of Fr from which the hull is built are copies of like elements' compounds, so a missing competing phase is likelier than usual.", "In our tests on compounds of Rh, Ir, Pd, Pt or Au with oxygen or a halogen, the gap in r²SCAN was typically 30 to 50% narrower than HSE06's, which may itself be too wide."], "structure": {"cell": {"a": 6.668, "c": 4.125}, "sites": [["Fr", "2e", 0, 0.5, 0.5], ["Pd", "1a", 0, 0, 0], ["F", "4j", 0.2093, 0.2093, 0]], "relaxed_in": "r²SCAN", "starting_structure": "a guess, made by putting other elements into another crystal's structure, with its cell estimated from like compounds, by learned potentials and a fit to DFT's volumes"}, "values": {"r²SCAN_gap_without_the_coupling_eV": 2.39, "r²SCAN_gap_with_the_coupling_eV": 2.32, "valence_top_at": "R", "conduction_bottom_at": "A", "valence_spin_splitting_meV": 0, "valence_spin_splitting_coefficient_α_eV_Å": 0, "conduction_spin_splitting_meV": 0, "conduction_spin_splitting_coefficient_α_eV_Å": 0}, "ground_state": {"method": "r²SCAN", "program": "dft", "energy_above_hull_meV_per_atom": 0, "magnetic_order": "none"}, "notes_on_the_results": {"notes": ["Without the coupling, neither edge is a threefold level that lies clear of the other bands, so no split-off energy is given."]}, "run_times": {"this_property": ["r²SCAN+SOC single point with band energies (7 atoms, 48 k-points, with a search for the band edges over many further k-points): 69 s on 16 vCPUs (Intel Xeon)."]}}